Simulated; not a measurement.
{"formula": "K2Er2PaS6", "space_group": "C2/m", "property": "magnetic ground state among collinear orders", "method": {"name": "r²SCAN+rVV10", "program": "our DFT code", "known_error": "On compounds of Ce, Yb and the actinides in our tests, it told rightly whether a magnet has a net moment or is an antiferromagnet in 29 of 41, and gave moments to 30 of 43 that have no magnetic order. Its competing phases and elements may have used any of our builds. Put on one zero, their energies agreed within 0.13 meV per atom in nine of ten, but about one magnetic run in fifty ended in another state."}, "notes": ["The moments are spins alone, and a site's is that within a sphere whose radius is about 0.4 of its atom's shortest bond.", "The values with spin–orbit coupling rest on a further run, with no atom moved and the spins started along c. All the others leave it out. That run, and the one without it on the same k-points, are VASP's in r²SCAN, since our DFT code can't add it with our PAW files that hold 4f electrons in the core. VASP's hold them there too.", "Few compounds of Pa have been made, so a missing competing phase is likelier than usual.", "Er is calculated as trivalent, with its 4f electrons held in the core, so their moment and levels are left out. Its PAW file is pslibrary's, regenerated with an added f projector that was set by agreement with VASP.", "A partly filled 5f shell has several states in r²SCAN, and a calculation can end in one that is up to 0.1 eV per atom above the lowest, with another gap and another ranking of the magnetic orders.", "The moments on protactinium are the spins alone, without the orbital moment, which opposes the spin and is usually as large or larger. The real moments on protactinium, and their order, may be quite different, or they may vanish.", "r²SCAN puts the filled 5f levels of protactinium too high and the empty ones too low, so the real gap may be much wider than r²SCAN's.", "The ground state's values with spin–orbit coupling are our DFT code's without it, plus the changes that VASP finds in r²SCAN, since our DFT code can't add it with our PAW files that hold 4f electrons in the core."], "caution": "Some of these results are doubtful; see the notes after them.", "structure": {"cell": {"a": 6.892, "b": 11.955, "c": 7.734, "beta": 107.36}, "sites": [["K", "4g", 0, 0.1676, 0], ["Er", "4h", 0, 0.3339, 0.5], ["Pa", "2c", 0, 0, 0.5], ["S", "4i", 0.2674, 0, 0.301], ["S", "8j", 0.2328, 0.1683, 0.6985]], "relaxed_in": "r²SCAN+rVV10", "starting_structure": "a calculated one from the Alexandria database"}, "values": {"magnetic_order_without_4f_moments": "ferromagnetic", "kind_of_order_is_decided_in_this_method": false, "net_moment_without_4f_moments_μB_per_formula_unit": 1.0, "magnetisation_without_4f_moments_T": 0.038, "site_moments_without_4f_moments_μB": {"Pa": 0.9}, "with_spin_orbit": {"sizes_of_spin_moments_without_4f_moments_μB": {"Pa": 0.88}, "net_spin_moment_without_4f_moments_μB_per_formula_unit": 0.95}, "without_it_on_the_same_k_points": {"sizes_of_spin_moments_without_4f_moments_μB": {"Pa": 0.92}, "net_spin_moment_without_4f_moments_μB_per_formula_unit": 1.0}, "list_of_orders": [{"order": "parallel spins", "energy_meV_per_magnetic_atom": 0}, {"order": "spins opposed in none of the Pa–Pa pairs at 6.90 Å and all at 7.73 Å", "energy_meV_per_magnetic_atom": 0.0}, {"order": "spins opposed in 2/3 of the Pa–Pa pairs at 6.90 Å and none at 7.73 Å", "energy_meV_per_magnetic_atom": 2.9}, {"order": "spins opposed in 2/3 of the Pa–Pa pairs at 6.90 Å and all at 7.73 Å", "energy_meV_per_magnetic_atom": 2.9}]}, "ground_state": {"method": "r²SCAN+rVV10", "program": "our DFT code", "energy_above_hull_meV_per_atom": 25}, "notes_on_the_results": {"notes": ["By their coarse meshes of k-points, the list's energies can be several meV off.", "The magnetic order is undecided, since the lowest states are too close to rank with confidence. One of them has opposed spins and no net moment, and the values are for another.", "This is the lowest state found from eight collinear starts. The list's distances and energies, per Pa, are from rougher runs with fewer k-points, on the structure relaxed from parallel spins. With the full k-points, and relaxed only where that promised a gain, the best other state lies within 0.1 meV per Pa of it. In the rougher runs, an opposed order at +2.9 meV per Pa has a gap in r²SCAN+rVV10 that is 0.07 eV wider than parallel spins'. The list leaves out further states, from +3.1 up."]}}